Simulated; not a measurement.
{"formula": "Ta5Pd2", "space_group": "I4/mmm", "property": "plasma frequency and Fermi velocity", "method": {"name": "r²SCAN", "program": "The DFT code and BoltzTraP2 26.3.1", "known_error": "In our tests on 28 metals, its plasma frequencies missed the measured ones by 13% in the median and were mostly too high, most of all in the magnets Fe and FeSn, at 1.7 and 2.6 times the measured."}, "notes": ["BoltzTraP2 interpolated the bands from 456 irreducible k-points. The sums over the Fermi surface are at 300 K, without spin–orbit coupling. The plasma frequency is Drude's, unscreened. All electrons are taken to have one mean free path λ, which isn't calculated. Correlations that make electrons heavier are left out."], "structure": {"cell": {"a": 3.286, "c": 22.146}, "sites": [["Ta", "2a", 0, 0, 0], ["Ta", "4e", 0, 0, 0.1506], ["Ta", "4e", 0, 0, 0.4257], ["Pd", "4e", 0, 0, 0.2862]], "relaxed_in": "r²SCAN", "starting_structure": "a calculated one from the Alexandria database"}, "values": {"plasma_frequency_eV": 5.04, "rms_fermi_velocity_1e5_m_per_s": 4.63, "resistivity_times_mean_free_path_1e-16_ohm_m2": 9.28, "lowest_plasma_frequency_eV": 2.98, "highest_plasma_frequency_eV": 5.8, "resistivity_times_mean_free_path_along_best_axis_1e-16_ohm_m2": 6.96, "resistivity_times_mean_free_path_along_worst_axis_1e-16_ohm_m2": 27.8}, "ground_state": {"method": "r²SCAN", "program": "dft", "energy_above_hull_meV_per_atom": 2, "magnetic_order": "none"}, "notes_on_the_results": {"notes": ["The plasma frequency is 5.80 eV in the ab plane and 2.98 along c, with a root mean square of 5.04.", "The resistivity times λ is 6.96 × 10⁻¹⁶ Ω m² in the ab plane and 27.8 along c, with a harmonic mean of 9.28."]}, "run_times": {"this_property": ["r²SCAN single point with band energies, 2 runs (7 atoms, 400 k-points): 10 s (bands at 72 k-points) and 13 s (bands at 157 k-points) on 4 vCPUs (AMD EPYC).", "r²SCAN single point with band energies, 3 runs (7 atoms, 400 k-points): from 7 s (bands at 320 k-points) to 10 s (bands at 456 k-points) on 16 vCPUs (AMD EPYC), summing to 27 s.", "BoltzTraP2, band interpolation and Boltzmann transport, 3 runs (7 atoms, 7 bands): from 4 s (72 irreducible k-points) to 5 s (456 irreducible k-points) on 4 vCPUs (AMD EPYC), summing to 14 s.", "Together these used 9.7 vCPU-minutes."]}}